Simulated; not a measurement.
{"step": "HfCp2N* → HfCp2* + N*", "abbreviations": {"Cp": "cyclopentadienyl, C5H5"}, "face": "HfN(100)", "about": "Part of a network of reactions for the thermal atomic layer deposition of HfN on itself. The slab was cut from the crystal at rev-vdW-DF2's lattice (a = 4.529 Å), and is 6.9 Å thick, with its lowest 50% of atoms held and Hf and N outermost. In rev-vdW-DF2 it had the lowest surface energy of 6 endings with the film's own formula, of 6 low-index faces that aren't polar, each in its smallest cell. In rev-vdW-DF2's tests of this slab with Cl, CO and an adatom, a finer k-mesh than the energies' moved an energy of adsorption by up to 0.02 eV (1.1%), a wider cell (where the site was the same) by 0.01 eV (0.6%), and more held layers by 0.07 eV (3.0%), where the percentages are of those energies' mean size. Its low work function can bring the program's warning of density in the vacuum, but 7.5 Å more vacuum moved the energies of NH₃, NH₂ and Br by at most 0.001 eV (0.1% of their binding). Vibrations are taken on a rigid slab, so by the reduced mass the stretch of a bond to one of its N, other than H's, can be a quarter or more too low.", "method": "Plane-wave PAW DFT in our DFT code. rev-vdW-DF2 made the structures and vibrations, from starts that learned potentials proposed, and r²SCAN+rVV10, optB88-vdW and RPBE are single points on those structures. optB88-vdW is close kin to rev-vdW-DF2, so their agreement shows little, and RPBE has no dispersion, so it binds large fragments too weakly. A star marks what is adsorbed. Each fragment is alone in its cell on a clean face, where a film that grows is crowded and rough. Energies are electronic, with no zero-point energy unless they say so. The slab is Hf60N60, with its lowest 60 atoms held, in a cell of 1.54 nm² by 27.5 Å, with a dipole correction. Its k-mesh is 2×2 shifted for structures and 3×3 shifted for energies, which are extrapolated from a Gaussian smearing of 0.2 eV. Each energy had a search for lower electronic states. rev-vdW-DF2's also tested for a magnet, and the other methods have spin only where it found one. Wavenumbers are with the slab held still, so by the reduced mass the stretch of a bond to one of its atoms is too low, by up to about half where that atom is much the lighter. Reactants and products are each at their lowest found, and apart, from runs that aren't among those timed here. Atoms count as bonded within 1.22 times the sum of their covalent radii plus 0.1 Å, and hollows of different stacking aren't told apart.", "search": "The learned potential PET-MAD began 18 scans and 40 guesses with the bonds half made, and refined the lowest, which it also tried at 24 other places. Another learned potential climbed from 32 copies of the lowest tops. A second search began from a low pose of HfCp2N* that DFT had relaxed, and DFT also tried pulling that apart. DFT tried 1 of the lowest paths, and a lower one may exist. Moves between sites and conformers are taken to be faster than the step. One calculator jumped between all these structures, which is the likely cause of any warning on its trajectory's energy.", "known_errors": ["Against 15 barriers of small molecules on Ru, Rh, Ir and NiAl, derived from measurements (three are those of functionals that match molecular beams, one of them RPBE), the mean absolute error was 0.41 eV (46% of the mean size) in rev-vdW-DF2, 0.50 (55%) in r²SCAN+rVV10, 0.35 (39%) in optB88-vdW and 0.16 (18%) in RPBE. On average rev-vdW-DF2 put the 7 from the gas 0.56 eV (77%) too low, the 5 splittings on the surface 0.29 eV (31%) too low and the 3 recombinations 0.28 eV (22%) too high. In rev-vdW-DF2, 29 differences between them of over 0.2 eV (0.87 on average) were 58% off, and 86% had the right sign. So rev-vdW-DF2 missed our pass mark (0.2 eV and 25%, with differences under 50% off and 85% right in sign). RPBE met it. Trends between faces are barely tested. No measured case had a halogen, a precursor or a large ligand, or was on Mo or a silicide.", "In all 26 whole reactions that were checked against tabulated enthalpies (of metal halides, carbonyls and RuO₄), all four methods put the way from the gaseous precursor to the film too far uphill, by a mean 1.6 to 1.9 eV a molecule (47% to 57% of the mean size). Their spread doesn't show this error, and how it's shared among the steps is unknown.", "A random 162 steps were searched again on PET-MAD alone, about three times as hard and from another seed. In rev-vdW-DF2 its top was over 0.1 eV lower (about 14% of a typical barrier) in 24, and that much higher in 11. Only 10 of the lower ones were converged saddles that lead to the products, and those were at most 0.5 eV lower.", "As a test of the program alone, VASP made r²SCAN+rVV10 single points on the same structures for 1099 steps of smaller fragments without spin. Its barriers differed from our DFT code's by a mean 0.004 eV (0.6% of their mean size), and by at most 0.03."], "outcome": "The top is a saddle that was converged on DFT's forces, with a negative curvature along its mode. DFT relaxations from its two sides gave the structures before and after it. Those could stop at 0.05 eV/Å, so either may be a shelf and no true minimum.", "top_above_the_reactants_eV": {"rev-vdW-DF2": 2.67, "r²SCAN+rVV10": 2.85, "optB88-vdW": 2.7, "RPBE": 2.54, "range": "0.31 eV, 12% of their mean size (0.18 eV without RPBE)"}, "reaction_energy_eV": {"rev-vdW-DF2": 2.32, "r²SCAN+rVV10": 2.35, "optB88-vdW": 2.31, "RPBE": 2.1, "range": "0.25 eV, 11% of their mean size (0.04 eV without RPBE)", "signs": "agree"}, "rates": {"about": "By transition-state theory, at kT/h over the highest in free energy of the top and the two sides, with no tunnelling, diffusion or count of equivalent paths. Where two fragments meet, a constant is per site, and is to be multiplied by both coverages. The adsorbate's atoms vibrate harmonically on a rigid slab, with imaginary modes and those under 50 cm⁻¹ raised to that, which understates the entropy of what is loosely bound.", "°C": [200, 300, 400], "forward": {"rev-vdW-DF2_zero_point_change_to_the_top_eV": 0.08, "rev-vdW-DF2_prefactor_over_the_top_at_300_°C_per_s": "2.3e+12", "log10_rate_constant_per_s": {"rev-vdW-DF2": [-16.9, -11.8, -8.2], "r²SCAN+rVV10": [-18.8, -13.4, -9.5], "optB88-vdW": [-17.2, -12.0, -8.4], "RPBE": [-15.6, -10.7, -7.3], "range": [3.2, 2.7, 2.2], "range_without_RPBE": [1.9, 1.6, 1.3]}}, "backward": {"rev-vdW-DF2_zero_point_change_to_the_top_eV": 0.0, "rev-vdW-DF2_prefactor_over_the_top_at_300_°C_per_s": "1.5e+12", "log10_rate_constant_per_s": {"rev-vdW-DF2": [8.3, 9.0, 9.5], "r²SCAN+rVV10": [6.8, 7.7, 8.4], "optB88-vdW": [8.0, 8.8, 9.3], "RPBE": [7.4, 8.3, 8.9], "range": [1.5, 1.3, 1.1], "range_without_RPBE": [1.5, 1.3, 1.1]}}}, "in_rev-vdW-DF2": {"apart": {"HfCp2N*": "Hf to 4 Hf and 1 N; C to 1 Hf (×3); N to 1 Hf", "HfCp2*": "Hf to 4 Hf and 1 N; C to 1 Hf (×2); H to 1 Hf (×2)", "N*": "N to 2 Hf"}, "along_the_path": {"before": {"eV_against_the_top_on_the_structures_mesh": -2.06, "parting_Hf1–N22_Å": 1.91, "bonded": "Hf to 4 Hf and 1 N; C to 1 Hf (×2); H to 1 Hf (×2); N to 1 Hf"}, "top": {"eV_against_the_top_on_the_structures_mesh": 0.0, "parting_Hf1–N22_Å": 3.05, "bonded": "Hf to 4 Hf and 1 N; C to 1 Hf (×2); H to 1 Hf (×2); N to 2 Hf"}, "after": {"eV_against_the_top_on_the_structures_mesh": -0.41, "parting_Hf1–N22_Å": 4.04, "bonded": "Hf to 4 Hf and 1 N; C to 1 Hf (×2); H to 1 Hf (×2); N to 2 Hf"}}, "at_the_top": {"bonds_to_the_slab_Å": {"Hf1–N(s)": [2.35], "Hf1–Hf(s)": [3.17, 3.32, 3.52, 3.6], "C6–Hf(s)": [2.69], "H7–Hf(s)": [2.24], "C18–Hf(s)": [2.55], "H19–Hf(s)": [2.24], "N22–Hf(s)": [2.0, 2.12]}, "own_bonds_Å": {"Hf1–C2": 2.49, "Hf1–C4": 2.56, "C2–C4": 1.42, "Hf1–C6": 2.63, "C4–C6": 1.43, "Hf1–C8": 2.58, "C6–C8": 1.42, "Hf1–C10": 2.47, "C2–C10": 1.43, "C8–C10": 1.41, "Hf1–C12": 2.56, "Hf1–C14": 2.59, "C12–C14": 1.42, "Hf1–C16": 2.46, "C14–C16": 1.4, "Hf1–C18": 2.37, "C16–C18": 1.45, "Hf1–C20": 2.45, "C12–C20": 1.41, "C18–C20": 1.46}, "bader_charge_e": -1.18, "bader_charges_e": {"Hf1": 1.65, "C2": -0.14, "C4": -0.16, "C6": -0.27, "C8": -0.14, "C10": -0.17, "C12": -0.13, "C14": -0.1, "C16": -0.15, "C18": -0.41, "C20": -0.21, "N22": -1.4}, "work_function_eV": {"clean": 2.87, "with_it": 2.82}, "d_band_centre_of_the_bonded_atoms_when_clean_eV": 1.44, "largest_move_of_a_slab_atom_Å": 0.54, "wavenumbers_cm-1": "37i 59 68 81 98 104 123 144 186 221 232 250 269 279 288 312 326 571 581 583 587 593 695 729 739 756 794 814 819 823 826 832 860 872 896 938 948 980 1003 1012 1030 1051 1052 1061 1101 1111 1214 1225 1278 1347 1357 1368 1391 1406 1410 1433 2896 2924 3123 3136 3136 3145 3149 3155 3158 3172", "structure_Å": "Hf1 0.00 0.00 2.45; C2 -1.38 0.44 4.48; H3 -1.25 -0.17 5.37; C4 -2.34 0.23 3.47; H5 -3.08 -0.56 3.42; C6 -2.26 1.35 2.58; H7 -3.09 1.65 1.92; C8 -1.22 2.20 3.02; H9 -0.90 3.12 2.54; C10 -0.64 1.64 4.18; H11 0.16 2.07 4.76; C12 0.44 -1.79 4.22; H13 -0.35 -2.17 4.86; C14 1.33 -0.73 4.54; H15 1.31 -0.14 5.46; C16 2.18 -0.51 3.45; H17 2.95 0.26 3.37; C18 1.85 -1.48 2.42; H19 2.65 -1.90 1.80; C20 0.74 -2.29 2.94; H21 0.37 -3.20 2.48; N22 2.08 2.09 1.65; Hf(s) -1.50 -2.02 -0.01; Hf(s) 1.65 -1.31 -0.11; Hf(s) -2.28 1.10 -0.10; Hf(s) 0.85 1.92 0.07; N(s) -0.29 -0.05 0.12; Hf(s) 3.67 2.53 0.32"}}, "notes": ["Whatever has over nine atoms other than H is in a wider cell than the rest. Each energy is taken against its own cell's clean slab."], "doubts": ["Some of these results are doubtful; see the notes after them."], "notes_on_the_results": {"doubts": ["HfCp2N* has a ring that lies on the slab, and holds its Hf by only one carbon, so it's well on the way to splitting."]}, "run_times": ["a search for a fragment's poses with the learned potential PET-MAD (142 atoms): 1,350 s on 16 vCPUs (AMD EPYC).", "a search for a step's saddles with the learned potential PET-MAD, 2 runs (142 atoms): 1,413 to 1,513 s each on 16 vCPUs (AMD EPYC).", "rev-vdW-DF2 search for a saddle and its ends in our DFT code, with the learned potential PET-MAD choosing the steps, 3 runs (142 atoms): 2,691 to 7,858 s each on 16 vCPUs (AMD EPYC, Intel Xeon).", "rev-vdW-DF2 relaxation of a slab in our DFT code (120 atoms): 125 s on 16 vCPUs (AMD EPYC).", "a run of our DFT code that needed more memory, 2 runs (120 to 142 atoms): 345 to 427 s each on 16 vCPUs (AMD EPYC).", "rev-vdW-DF2 single point on a slab in our DFT code, with a search for lower electronic states, 2 runs (120 to 142 atoms): 651 to 1,102 s each on 32 vCPUs (AMD EPYC, Intel Xeon).", "r²SCAN+rVV10 single point on a slab in our DFT code, with a search for lower electronic states, 2 runs (120 to 142 atoms): 994 to 1,695 s each on 16 vCPUs (Intel Xeon).", "optB88-vdW single point on a slab in our DFT code, with a search for lower electronic states, 2 runs (120 to 142 atoms): 227 to 323 s each on 16 vCPUs (AMD EPYC, Intel Xeon).", "RPBE single point on a slab in our DFT code, with a search for lower electronic states, 2 runs (120 to 142 atoms): 226 to 462 s each on 16 vCPUs (Intel Xeon).", "rev-vdW-DF2 single point on a slab in our DFT code, with a search for lower electronic states (120 atoms): 122 s on 16 vCPUs (AMD EPYC).", "searches for saddles and their ends with a learned potential, and not DFT (142 atoms): 29 s on one shared H100.", "rev-vdW-DF2 force constants of an adsorbate by finite differences in our DFT code, 4 runs (142 atoms): 2,000 to 5,443 s each on 16 vCPUs (AMD EPYC, Intel Xeon)."]}